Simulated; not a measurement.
{"formula": "Ag4SeF3", "space_group": "I4/mmm", "property": "orbital make-up of the electronic states", "method": {"name": "r²SCAN, with Löwdin's projections of the states", "program": "our DFT code", "known_error": "In our tests on 61 crystals, our DFT code and VASP agreed within 0.05 eV on a centre and 1 point on a share nine times in ten, but another choice of orbitals often changes a share by 10 to 60% of itself, and typically moves a centre by 0.1 eV, or by 0.3 for an early metal's d and 0.7 for a metal's p."}, "notes": ["Our DFT code projects the states on free atoms' orbitals, made orthogonal by Löwdin's method, and our own script averages over energy, so counts and shares are approximate.", "A shell's centre is the mean energy of the middle 80% of its filled states, over all its element's atoms, and its marks are the means around their 10% and 90% points. Its count includes its share of the bonds, so a formally empty shell has one too.", "What a shell has below the lowest energy that is counted, as in the 2s bands of N, O and F, is left out, so its count can be short.", "Energies are from the Fermi level, and states are counted down to −12 eV. A shell may have gaps between its marks, so its centre is a mean and needn't be a level. Weight in a distant band can pull a mark far out, and the centre too.", "Densities of states are of both spins, and are converged to about 5%, except beside narrow peaks and in dips. Those at the Fermi level are averaged over about 0.1 eV, so beside a steep edge they take in its tail.", "The rest of the states lies in shells that aren't named, such as most elements' outer s, or in no orbital, as between the atoms. Most metals' empty p shells aren't projected on, so their neighbours' counts and shares take in part of that weight.", "These states are calculated without spin–orbit coupling, which would split Se 4p."], "structure": {"cell": {"a": 5.141, "c": 9.778}, "sites": [["Ag", "4c", 0, 0.5, 0], ["Ag", "4e", 0, 0, 0.2647], ["Se", "2a", 0, 0, 0], ["F", "2b", 0, 0, 0.5], ["F", "4d", 0, 0.5, 0.25]], "relaxed_in": "r²SCAN", "starting_structure": "a calculated one from the Alexandria database"}, "values": {"filled_shells": {"Ag 4d": {"electrons_per_atom": 9.8, "centre_eV": -2.64, "lower_mark_eV": -4.6, "upper_mark_eV": -1.4}, "Se 4p": {"electrons_per_atom": 4.7, "centre_eV": -3.08, "lower_mark_eV": -5.5, "upper_mark_eV": -0.3}, "F 2p": {"electrons_per_atom": 5.7, "centre_eV": -4.16, "lower_mark_eV": -5.4, "upper_mark_eV": -1.6}}, "states_at_the_fermi_level_per_eV_per_atom": 0.5, "mean_states_per_eV_per_atom_in_ranges_from_the_fermi_level": {"−1.5 to 0 eV": 0.63, "−0.3 to 0 eV": 0.62, "0 to 0.3 eV": 0.32, "0 to 1.5 eV": 0.086}, "shares_at_the_fermi_level_percent": {"Ag 4d": 43, "Se 4p": 34, "F 2p": 15, "the rest": 9}, "states_at_the_fermi_level_per_eV_per_atom_of_its_element": {"Ag 4d": 0.43, "Se 4p": 1.34, "F 2p": 0.2}}, "ground_state": {"method": "r²SCAN", "program": "our DFT code", "energy_above_hull_meV_per_atom": 32, "magnetic_order": "none"}, "notes_on_the_results": {"notes": ["Within 1.5 eV of the Fermi level the density of states, per eV and atom and averaged over about 0.1 eV, is highest (1.25) at −1.45 eV. Unaveraged, it is under 0.002, as in a gap or a very light band, from about +0.73 to +1.08 eV."]}, "run_times": {"this_property": ["Our DFT code, r²SCAN single point with density of states (8 atoms, 8×8×8 k-mesh, 15×15×15 k-mesh for the density of states): 20 s on 16 vCPUs (Intel Xeon)."]}}